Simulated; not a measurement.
{"formula": "ScPd2Cu2", "space_group": "C2/m", "property": "relaxed structure and formation energy", "method": {"name": "r²SCAN", "program": "dft", "known_error": "On alloys and other crystals with few anions or none in our tests, it missed measured formation enthalpies by 0.05 eV per atom and volumes by 1.5% on average. Its competing phases and elements may have used any of our builds. Put on one zero, their energies agreed within 0.13 meV per atom in nine of ten, but about one magnetic run in fifty ended in another state."}, "notes": ["A learned potential took the relaxation's first steps, and DFT finished it. No distortion of lower symmetry was looked for, except any that an order of spins or orbitals brings, so the crystal may be unstable against one.", "The hull is built from a list of measured and predicted phases of these elements, in the same method. Most of those were relaxed by a learned potential and then loosely by DFT, which in a few left the potential's cell as it was.", "In our tests the cohesive energies of 22 transition metals missed by 0.4 eV per atom on average, and a compound carries its elements' errors in proportion.", "The states at the Fermi level are averaged over about 0.1 eV.", "The formation energy is relative to hcp Sc (ferromagnetic in r²SCAN, unlike the real metal; the moments lower that metal by about 40 meV per Sc atom), fcc Pd (ferromagnetic in r²SCAN, unlike the real metal; the moments lower that metal by about 10 meV per Pd atom) and fcc Cu.", "Our list of phases has no other structure of this formula, so none was compared."], "values": {"formation_energy_eV_per_atom": -0.467, "energy_above_hull_meV_per_atom": 116, "cohesive_energy_eV_per_atom": 4.47, "band_gap_eV": 0.0, "states_at_fermi_level_per_eV_per_atom": 0.47, "unenhanced_sommerfeld_coefficient_mJ_per_K2_per_mol_of_atoms": 1.1, "density_g_per_cm3": 8.77, "volume_Å3_per_atom": 14.58, "magnetic_order": "none", "dimensions_of_bonding": 3, "is_polar": false, "nearest_neighbours_Å": {"Cu–Cu": 2.55, "Pd–Cu": 2.68, "Sc–Pd": 2.7}, "neighbours": {"Sc": "6 Pd (4 at 2.70 and 2 at 2.79 Å) and 6 Cu (2 at 2.77 and 4 at 2.81 Å) [cuboctahedron]", "Pd": "6 Cu at 2.68 to 2.80 Å, 3 Sc (2 at 2.70 and 1 at 2.79 Å) and 3 Pd (1 at 2.71 and 2 at 2.89 Å) [cuboctahedron]", "Cu": "3 Cu (1 at 2.55 and 2 at 2.80 Å), 6 Pd at 2.68 to 2.80 Å and 3 Sc (1 at 2.77 and 2 at 2.81 Å) [cuboctahedron]"}, "shortest_distances_of_other_pairs_Å": {"Sc–Sc": 3.9}, "lowest_mixture_of_other_formulas": [{"formula": "Sc2Pd5Cu", "space_group": "Pbam", "share_of_atoms": 0.533, "formation_energy_eV_per_atom": -0.832, "structure_is_by_analogy": true}, {"formula": "ScPdCu4", "space_group": "F-43m", "share_of_atoms": 0.4, "formation_energy_eV_per_atom": -0.35, "structure_is_from": "OQMD"}, {"formula": "Cu", "share_of_atoms": 0.067}], "energy_above_that_mixture_meV_per_atom": 116}, "structure": {"cell": {"a": 8.485, "b": 3.898, "c": 6.079, "beta": 133.52}, "sites": [["Sc", "2a", 0, 0, 0], ["Pd", "4i", 0.4149, 0, 0.2124], ["Cu", "4i", 0.1886, 0, 0.5944]], "relaxed_in": "r²SCAN", "before_relaxation": {"source": "a calculated one from the Alexandria database", "space_group": "C2/m", "cell": {"a": 8.575, "b": 3.973, "c": 6.13, "beta": 133.85}, "sites": [["Sc", "2a", 0, 0, 0], ["Pd", "4i", 0.4153, 0, 0.2108], ["Cu", "4i", 0.1888, 0, 0.5969]]}}, "notes_on_the_results": {"notes": ["No lower state came from starting with parallel or opposed spins."]}, "run_times": {"relaxation_and_ground_state": ["The learned potential PET-MAD, first guess at the structure, which DFT may not use (5 atoms): 11 s on 4 vCPUs (AMD EPYC).", "r²SCAN single point, 9 runs (5 atoms): from 9 s (480 k-points, light settings) to 32 s (1,215 k-points) on 4 vCPUs, summing to 2.2 min.", "r²SCAN single point, 4 runs (10 atoms, spin-polarised, light settings): from 13 s to 18 s (both of those: 240 k-points) on 16 vCPUs (Intel Xeon), summing to 59 s.", "r²SCAN relaxation (5 atoms, 500 k-points, 6 steps): 16 s on 16 vCPUs (Intel Xeon).", "r²SCAN single point with band energies (5 atoms, 640 k-points, bands at 807 k-points): 15 s on 16 vCPUs (Intel Xeon).", "Together these used 34 vCPU-minutes."]}}